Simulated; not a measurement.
{"material": "amorphous SiO₂/largely crystalline HfO₂ with an oxide layer of 75% Ge and 25% Ba", "family": "dipole layers between amorphous silica and largely crystalline hafnia", "design": {"dopant": "Ba", "codopant": "Ge", "share": 75}, "added_cations_1e14_per_cm2": {"Ba": 1.81, "Ge": 5.44}, "method": "Learned potentials made this structure. NEP89 quenched the two films, and PET-MAD relaxed them, and then, with every mass set to 25 u, melted the middle of the stack at 5000 K, held it at 3200 K for 4.5 ps, cooled it to 1400 K in 9 ps and then to 100 K, and relaxed it. r²SCAN at 500 eV (PAW, Γ point, dipole correction) then relaxed it for up to 12 steps, towards 0.12 eV/Å. Atoms tagged 0 stayed where the potentials put them, and those tagged 2 moved as one body. The undoped stacks' and crystalline oxides' values were calculated beforehand in the DFT code, with the same PAW files. A threshold shift is the vacuum step of a blank, which is the same stack with a layer of HfO₂, less this stack's.", "check_against_measurements": "This method missed its check: for six elements, differences between mean shifts were 0.32 V off, where 0.25 was allowed and predicting no change gives 0.44. That supports a large change's direction, and not its size. The other quantities are unchecked. No measured shift was compared for Ba. No measured shift was compared for Ge.", "limits": "There is no silicon channel, gate metal or fixed charge, and the layer was put at the interface by hand. The potentials have no explicit long-range electrostatics. PET-MAD's energies favour large dipoles more than r²SCAN's do, so it probably exaggerates differences between layers. The slab's free faces can set its gap. The melt's height is fixed by an assumed volume for each oxide, which the added thickness mostly repeats.", "note": "This is one small glass. Its step scatters from glass to glass by 0.6 to 1.2 V, depending on the layer, so only the mean of many is a prediction. A state's shares are as the DFT code divides it among the atoms, and another division would give other shares.", "zero_of_the_shifts": "The blank only adds HfO₂ to HfO₂, which should shift nothing, yet its vacuum step lies 0.26 ± 0.05 V from that of the stack with no layer, for an unknown cause. So the zero of these shifts is unsure by about that much, and those from the blank were mostly more negative than the measured ones.", "threshold_shift_of_all_cells_V": {"mean": -0.513, "standard_error": 0.077, "cells": 126, "mean_from_the_stack_with_no_layer": -0.243}, "r2SCAN": {"vacuum_step_hafnia_less_silica_eV": -1.29, "slab_gap_eV": 4.069, "highest_filled_state_shares": {"Si": 0.0, "O": 0.95, "Hf": 0.04, "Ge": 0.01, "Ba": 0.0}, "lowest_empty_state_shares": {"Si": 0.02, "O": 0.58, "Hf": 0.2, "Ge": 0.15, "Ba": 0.05}, "threshold_shift_V": -0.732, "largest_force_left_eV_per_angstrom": 0.625, "dopants": {"Ba": {"effective_coordination_number": 5.73, "oxygen_bond_angstrom": 2.745, "share_of_its_oxygens_on_Si": 0.25, "share_of_its_oxygens_on_Hf": 0.75}, "Ge": {"effective_coordination_number": 4.39, "oxygen_bond_angstrom": 1.801, "share_of_its_oxygens_on_Si": 0.36, "share_of_its_oxygens_on_Hf": 0.71}}, "Si_O_Si_bridges": 42, "oxygens_on_one_Si": 12, "O_O_bonds": 0}, "structure_from_the_learned_potentials": {"cell_angstrom": [10.5, 10.5, 29.0], "elements": "Si O Si O Si O Si Si O O O Si O Si O O O Si O O O O Si O Si O O O O Si O O O O O O Si Si Si Si Si O O O O O Si O O O O O O O O O Si O O O Si Si O O O Si O Si O O Si Si O O Hf Hf O O Hf O Hf O O O O Hf Hf O Hf O Hf O O Hf O O O O O Hf O Hf O O O O Hf O O O O Hf O O Hf O O Hf Hf O O Hf O Hf Hf O Hf O O O Hf O O O Hf O O O O O O Hf Hf O O Ge O O Ge O Ba O O O O Ge O O Ba Ge Ge O O O O Ge", "tags": "0101000011111101111111011001100100101110100001111000001000010100110100101212211221211221122211122111212111112212111122111222121212212212221212221111111111111111111111", "positions_angstrom": [[3.743, 9.258, 7.184], [4.34, 4.866, 13.62], [0.996, 9.025, 6.343], [1.896, 10.144, 10.274], [5.669, 6.847, 7.35], [3.729, 0.395, 7.398], [1.188, 6.043, 6.023], [9.689, 3.949, 5.792], [8.868, 8.04, 13.828], [4.157, 9.938, 18.187], [6.479, 3.024, 10.122], [8.615, 0.305, 8.814], [4.545, 6.368, 11.598], [9.891, 4.808, 11.504], [6.398, 7.084, 8.775], [9.144, 6.102, 12.203], [8.041, 10.426, 15.198], [7.265, 3.326, 11.466], [0.172, 4.918, 10.044], [8.925, 0.551, 10.353], [4.188, 3.86, 10.921], [7.518, 1.922, 12.257], [3.985, 4.706, 6.145], [6.631, 7.502, 12.872], [10.372, 2.702, 13.635], [5.349, 4.508, 5.219], [6.988, 3.467, 7.052], [8.368, 9.131, 8.563], [10.146, 1.618, 12.433], [10.188, 5.199, 8.457], [9.614, 4.097, 7.419], [8.584, 10.077, 12.647], [8.946, 6.193, 8.742], [3.477, 3.138, 6.383], [0.18, 4.11, 12.792], [4.702, 2.614, 8.465], [4.842, 4.857, 12.04], [8.197, 7.445, 12.346], [4.341, 0.958, 12.53], [4.295, 1.884, 7.08], [4.917, 2.635, 10.079], [2.595, 9.152, 6.035], [4.532, 5.652, 7.395], [8.241, 4.316, 5.086], [0.747, 9.041, 7.953], [4.831, 2.32, 13.264], [2.28, 9.039, 11.471], [8.099, 7.865, 10.763], [2.729, 0.792, 12.665], [8.18, 1.117, 6.048], [0.695, 7.567, 5.676], [9.844, 1.242, 8.058], [0.072, 10.287, 5.854], [0.232, 5.026, 5.206], [1.608, 7.827, 10.489], [2.716, 5.594, 5.62], [6.854, 4.629, 5.901], [5.634, 1.477, 6.268], [7.288, 1.22, 8.459], [4.658, 1.259, 10.938], [9.772, 1.103, 6.406], [9.042, 9.691, 14.159], [5.046, 8.304, 6.847], [3.22, 8.6, 8.577], [8.718, 3.807, 11.055], [7.991, 7.555, 9.154], [6.85, 6.189, 6.411], [1.762, 8.877, 9.218], [0.929, 5.877, 7.634], [10.278, 2.436, 5.608], [8.782, 0.959, 11.877], [7.044, 1.832, 6.963], [4.174, 8.194, 20.159], [3.052, 3.038, 21.901], [4.71, 9.821, 15.313], [1.803, 6.53, 23.487], [5.906, 4.784, 23.911], [1.079, 6.466, 18.208], [2.858, 9.972, 19.728], [0.656, 4.781, 23.914], [1.803, 3.032, 23.487], [4.263, 1.201, 20.192], [8.301, 3.032, 21.901], [7.474, 2.279, 17.666], [1.691, 4.403, 19.454], [9.715, 8.28, 22.383], [7.053, 3.032, 23.488], [9.393, 4.879, 20.323], [3.079, 2.845, 19.694], [0.659, 8.281, 23.908], [4.465, 8.284, 22.383], [5.58, 10.034, 22.098], [4.127, 4.852, 20.303], [5.5, 1.285, 18.292], [1.188, 2.042, 14.412], [0.658, 1.283, 23.91], [8.3, 6.535, 21.901], [9.516, 1.439, 20.097], [6.436, 6.337, 18.254], [5.476, 8.333, 18.484], [3.099, 4.786, 23.859], [8.091, 6.494, 19.734], [0.329, 6.529, 22.098], [3.138, 1.878, 17.901], [1.68, 8.185, 20.006], [1.649, 1.269, 19.982], [7.907, 10.159, 19.811], [3.579, 3.489, 15.699], [0.331, 3.033, 22.097], [3.05, 10.032, 21.9], [3.972, 6.267, 18.238], [9.716, 4.78, 22.384], [9.346, 4.125, 18.011], [9.14, 2.747, 14.686], [7.576, 1.892, 15.747], [4.212, 7.944, 14.197], [8.35, 1.286, 23.859], [1.802, 10.031, 23.484], [0.06, 8.272, 18.682], [5.616, 0.998, 16.15], [5.502, 8.309, 16.426], [9.716, 1.283, 22.384], [5.908, 1.282, 23.913], [7.052, 6.533, 23.486], [8.263, 3.15, 19.591], [3.1, 8.282, 23.858], [2.67, 6.444, 19.785], [3.1, 1.284, 23.852], [9.483, 8.166, 20.314], [8.347, 4.784, 23.856], [4.465, 4.784, 22.384], [6.614, 10.041, 18.281], [8.351, 8.283, 23.859], [8.3, 10.034, 21.902], [1.98, 2.349, 16.358], [5.579, 3.033, 22.099], [3.05, 6.533, 21.901], [5.908, 8.285, 23.91], [6.472, 3.573, 15.218], [0.327, 10.032, 22.098], [6.915, 1.455, 19.918], [4.468, 1.282, 22.382], [7.054, 10.033, 23.488], [5.579, 6.535, 22.096], [6.964, 8.255, 19.947], [0.264, 0.839, 18.831], [9.429, 10.065, 18.465], [0.04, 10.127, 14.622], [0.462, 4.733, 18.151], [4.933, 3.387, 18.465], [2.946, 6.131, 15.678], [9.004, 7.107, 18.006], [1.314, 4.248, 16.672], [5.145, 10.326, 13.411], [6.88, 4.652, 19.902], [4.851, 7.802, 12.583], [3.919, 8.906, 11.559], [6.436, 4.477, 12.249], [7.513, 6.52, 15.823], [4.869, 3.43, 14.572], [1.646, 0.071, 13.927], [2.773, 0.038, 15.337], [1.335, 9.912, 18.308], [1.579, 9.048, 12.924], [0.355, 1.88, 17.461], [5.356, 5.031, 18.944]]}, "structure_after_r2SCAN": {"cell_angstrom": [10.5, 10.5, 29.0], "elements": "Si O Si O Si O Si Si O O O Si O Si O O O Si O O O O Si O Si O O O O Si O O O O O O Si Si Si Si Si O O O O O Si O O O O O O O O O Si O O O Si Si O O O Si O Si O O Si Si O O Hf Hf O O Hf O Hf O O O O Hf Hf O Hf O Hf O O Hf O O O O O Hf O Hf O O O O Hf O O O O Hf O O Hf O O Hf Hf O O Hf O Hf Hf O Hf O O O Hf O O O Hf O O O O O O Hf Hf O O Ge O O Ge O Ba O O O O Ge O O Ba Ge Ge O O O O Ge", "tags": "0101000011111101111111011001100100101110100001111000001000010100110100101212211221211221122211122111212111112212111122111222121212212212221212221111111111111111111111", "positions_angstrom": [[3.743, 9.258, 7.184], [4.376, 4.529, 13.521], [0.996, 9.025, 6.343], [1.838, 10.033, 10.275], [5.669, 6.847, 7.35], [3.729, 0.395, 7.398], [1.188, 6.043, 6.023], [9.689, 3.949, 5.792], [9.033, 7.876, 13.683], [4.153, 9.087, 17.33], [6.531, 2.904, 10.121], [8.601, 0.266, 8.755], [4.646, 6.296, 11.685], [9.934, 4.697, 11.432], [6.398, 7.084, 8.775], [9.13, 5.956, 12.111], [8.201, 10.194, 15.101], [7.344, 3.197, 11.444], [0.207, 4.864, 9.994], [8.879, 0.418, 10.293], [4.261, 3.733, 10.919], [7.615, 1.804, 12.264], [3.985, 4.706, 6.145], [6.716, 7.413, 12.815], [10.528, 2.548, 13.432], [5.349, 4.508, 5.219], [6.988, 3.467, 7.052], [8.348, 9.103, 8.469], [10.264, 1.516, 12.202], [10.188, 5.199, 8.457], [9.614, 4.097, 7.419], [8.713, 9.962, 12.581], [8.946, 6.193, 8.742], [3.477, 3.138, 6.383], [0.286, 4.014, 12.684], [4.702, 2.614, 8.465], [4.935, 4.765, 11.993], [8.255, 7.352, 12.257], [4.487, 0.586, 12.373], [4.295, 1.884, 7.08], [4.974, 2.513, 10.063], [2.595, 9.152, 6.035], [4.532, 5.652, 7.395], [8.241, 4.316, 5.086], [0.747, 9.041, 7.953], [5.01, 1.874, 13.212], [2.296, 8.878, 11.392], [8.173, 7.85, 10.709], [2.874, 0.471, 12.484], [8.18, 1.117, 6.048], [0.695, 7.567, 5.676], [9.844, 1.242, 8.058], [0.072, 10.287, 5.854], [0.232, 5.026, 5.206], [1.599, 7.694, 10.392], [2.716, 5.594, 5.62], [6.854, 4.629, 5.901], [5.634, 1.477, 6.268], [7.288, 1.22, 8.459], [4.767, 1.069, 10.81], [9.772, 1.103, 6.406], [9.192, 9.494, 14.056], [5.046, 8.304, 6.847], [3.22, 8.6, 8.577], [8.795, 3.657, 10.996], [7.996, 7.552, 9.112], [6.85, 6.189, 6.411], [1.745, 8.808, 9.193], [0.929, 5.877, 7.634], [10.278, 2.436, 5.608], [8.861, 0.84, 11.807], [7.044, 1.832, 6.963], [4.424, 7.791, 19.682], [3.292, 2.534, 21.417], [4.824, 9.364, 15.378], [2.043, 6.026, 23.004], [6.146, 4.28, 23.427], [1.281, 5.981, 17.782], [3.114, 9.491, 19.136], [0.896, 4.277, 23.43], [2.044, 2.528, 23.003], [4.51, 0.647, 19.697], [8.541, 2.528, 21.418], [7.652, 1.914, 17.325], [1.907, 3.865, 18.896], [9.955, 7.776, 21.899], [7.293, 2.529, 23.004], [9.684, 4.369, 19.854], [3.239, 2.345, 19.288], [0.899, 7.777, 23.424], [4.706, 7.78, 21.899], [5.82, 9.53, 21.614], [4.331, 4.394, 19.837], [5.762, 0.98, 17.926], [1.346, 1.837, 14.11], [0.898, 0.779, 23.426], [8.54, 6.031, 21.417], [9.736, 0.97, 19.69], [6.694, 5.793, 17.776], [5.722, 7.724, 18.003], [3.339, 4.282, 23.376], [8.387, 5.978, 19.21], [0.569, 6.025, 21.614], [3.407, 1.26, 17.555], [1.94, 7.752, 19.47], [1.874, 0.746, 19.604], [8.053, 9.684, 19.383], [3.721, 3.13, 15.576], [0.571, 2.529, 21.613], [3.29, 9.528, 21.416], [4.23, 5.871, 17.803], [9.956, 4.276, 21.9], [9.397, 3.857, 17.545], [9.291, 2.552, 14.473], [7.705, 1.629, 15.401], [4.135, 7.775, 14.141], [8.59, 0.782, 23.375], [2.042, 9.527, 23.001], [0.266, 7.825, 18.192], [5.788, 0.661, 15.851], [6.045, 7.896, 16.003], [9.956, 0.779, 21.9], [6.148, 0.778, 23.429], [7.292, 6.029, 23.002], [8.494, 2.69, 19.186], [3.34, 7.779, 23.374], [2.875, 5.983, 19.306], [3.34, 0.78, 23.369], [9.76, 7.594, 19.832], [8.587, 4.28, 23.372], [4.706, 4.28, 21.9], [6.565, 9.617, 18.048], [8.591, 7.779, 23.376], [8.54, 9.53, 21.418], [2.211, 1.862, 16.046], [5.82, 2.529, 21.615], [3.291, 6.029, 21.417], [6.149, 7.781, 23.426], [6.577, 3.333, 15.01], [0.567, 9.528, 21.614], [7.164, 1.04, 19.54], [4.708, 0.779, 21.898], [7.294, 9.529, 23.005], [5.819, 6.031, 21.612], [7.242, 7.711, 19.428], [0.462, 0.379, 18.452], [9.585, 9.616, 18.068], [0.166, 9.979, 14.516], [0.598, 4.245, 17.651], [5.098, 2.958, 18.025], [2.886, 5.738, 15.344], [9.24, 6.699, 17.476], [1.345, 3.816, 16.131], [5.276, 9.854, 13.176], [7.096, 4.172, 19.496], [4.943, 7.857, 12.566], [3.918, 8.712, 11.388], [6.531, 4.361, 12.224], [7.82, 5.904, 15.371], [4.968, 3.089, 14.411], [1.751, -0.132, 13.754], [2.851, -0.051, 15.156], [1.498, 9.502, 17.811], [1.61, 8.81, 12.847], [0.59, 1.616, 17.25], [5.588, 4.559, 18.519]]}, "run_times": ["melt and quench of 2 cells with the learned potential PET-MAD, 64 runs (166 atoms): 2,185 to 6,612 s each on 4 vCPUs (AMD EPYC, Intel Xeon).", "r²SCAN relaxation, 128 runs (166 atoms): 106 to 1,053 s each on 16 vCPUs (AMD EPYC, Intel Xeon).", "HSE06 single point, 4 runs (166 atoms): 388 to 528 s each on 16 vCPUs (AMD EPYC)."]}